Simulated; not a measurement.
{"property": "capture of carriers at a defect's level", "host": "monoclinic HfO₂", "formula": "HfO2", "space_group": "P2_1/c", "defect": "Ti on a site of Hf next to an interstitial O", "symbol": "Ti_Hf–O_i", "level": "(-1/-2)", "method": "Every value is calculated by DFT, and not measured, in our plane-wave PAW DFT code. Each is under its method's name: the screened hybrid HSE06; DD-r²SCAN, which is r²SCAN with a share of 1/ε∞ = 0.22 of unscreened exact exchange; the middle-range hybrid HISS; or plain r²SCAN, whose gap is too narrow. The cell has 144 sites, on r²SCAN's lattice, with one mean-value k-point and smooth cutoffs centred on 510 eV (HSE06 and HISS) and 540 eV (DD-r²SCAN and r²SCAN). Each charge's start came from a search of many sites, shapes and spins in r²SCAN and HSE06, on an earlier build. HSE06 relaxed those starts. To find two states that a downhill path joins, one charge's structure is then given the other charge and relaxed. Each method relaxed both states at those spins, and followed each along the line through the minima, with closed shells kept unpolarised. Lower electronic states were searched for at both minima's structures, and not at the other points. The points take a looser SCF tolerance than the default, which moved a test's energy by under 0.2 meV. Where the carrier leaves its orbital on the defect, the difference of the two curves is extended as a straight line. Levels have Kumagai and Oba's correction (Phys. Rev. B 89, 195205), and count from that method's own band edges. The ions beyond the cell are added, as a second vibration that a point charge displaces, to the relaxation energies, Huang–Rhys factors, light, barriers and cross-sections. Cross-sections follow Alkauskas, Yan and Van de Walle (Phys. Rev. B 90, 075202), on each method's anharmonic curves. All take HSE06's electron–phonon coupling with the bands within 26 meV of the edge, uncorrected for the cell's charge, and a point charge's Sommerfeld factor at HSE06's harmonic mean mass. That analysis is by our own code. There is no spin–orbit coupling, dispersion term, vibrational entropy or narrowing of the gap by vibrations.", "lab_check": {"result": "This kind missed most of the marks that were set before it was compared with measurements. Only its levels passed. The figures are HSE06's, mostly for Si, Ge and GaN, and no gate oxide or silicon nitride was checked.", "levels": "Passed in HSE06 and DD-r²SCAN, and missed in the other two. 55 of 57 were found, and missed by 0.13 eV on average (10% of the gap), and by up to 0.67. DD-r²SCAN's missed by 0.13, HISS's by 0.18 and r²SCAN's by 0.28. Differences within a host missed by 0.14 eV, which is 90% of their mean size, though those over 0.2 eV had the right sign in 93% of pairs. The only three in oxides (Ga₂O₃ and ZnO) were all about 0.4 eV too shallow (34 to 71% of their depth). HSE06's gaps of GaN and AlN are 8% too narrow, and the other hybrids' 5 to 16% too wide. Oxides' gaps may be further off.", "relaxation_energies": "Missed. 20 were too large by 0.17 eV on average (53% of the measured mean), as an offset and not a factor, and the other hybrids' were larger still. In GaN about 0.07 eV of that comes from how the measured ones are defined. Changes within a host were good to 28%, and those over 0.1 eV had the right sign in 96% of pairs. Ten phonon energies were 37% too low, largely as they leave out the ions beyond the cell.", "light": "Missed. All 16 energies were too low, by 0.45 eV on average (17%; DD-r²SCAN's missed by 12% and HISS's by 11%) and by up to 1.3 in ZnO, though changes over 0.2 eV within a host all had the right sign. Ten widths in GaN were within 11% on average, but their order was unreliable.", "cross_sections": "Missed badly. 30 of 44 got a value. The 16 that release under three times their relaxation energy were off by a median factor of 10, and by up to 10⁵. The other 14 were off by a median factor of about 6,000, and by up to 10¹⁰ or more, nearly all too low, as were all 7 at attractive centres.", "barriers": "Missed. The cross-sections' own had a value for only 11, which missed by 0.02 eV on average, or as much as their size. Of the 16 classical barriers on the curves, 8 were under 0.1 eV, and the rest were 0.12 to 2.3 eV. So a high barrier or a small cross-section here doesn't show that the real capture is slow."}, "known_error": "A random sample, of 69 levels of 25 defects, was repeated in HSE06 in a cell about twice as large, at one k-point. In gaps over 2 eV the levels moved by 0.3% of the gap on average, the relaxation energies by 1.5% of their mean and the barriers by 5% of theirs. In narrower gaps those were 1.3%, 7% and 27%, the last mostly in a few cases. Cross-sections typically moved under twofold, but at worst by over 10⁵ (in Ge). By the later, fuller set of those repeats, about one in nine distances between the minima, and one in seven Huang–Rhys factors, moved by 10% or more. Searching 26 crossings in all coordinates changed their barriers by about 20% of their mean, and lowered 5 by over 0.1 eV. In a small cell, VASP's HSE06 repeated 172 sums of the two relaxation energies to 0.3% of their mean in the wider gaps, and to 0.5% in the narrower. In one more it ended in another electronic state, and was 55% higher. A barrier that rests on an extended curve is rough. Searching 61 defects again, with three times the random moves, found a lower state at 7 of their 183 stable charges (4%).", "definitions": "Q is the mass-weighted distance along the straight line from the higher charge's minimum (x = 0) to the lower's (x = 1). A charge's relaxation energy is its energy at the other's structure above its own minimum. Its phonon energy is from the cell's curvature along Q about that minimum, and its Huang–Rhys factor counts the phonons in its relaxation. A barrier on the curves is the least classical energy at which the two states meet, with the carrier at its band's edge. Tunnelling or a crossing off the line can make a real activation energy far lower, and a repulsive centre's field adds to it. Marcus's is (released − λ)²/4λ, for the mean relaxation energy λ, where the two are within twofold. A capture is inverted if it releases more than the final charge's relaxation energy. Light's energies are vertical ones, between the level and that band's edge. They're given where they lie in the gap and both charges keep the carrier on the defect, and don't show that it glows. A width is at half height, for a Gaussian. It takes one vibration along the line for all those in the cell, and so is narrower than they would give wherever soft and stiff ones both take part. A cross-section is for direct capture by many phonons alone, into one final structure, and is the coefficient over √(3kT/m), with the density-of-states mass. It leaves out capture through excited or hydrogen-like states, other vibrations, Auger capture and light, so a real one can be far larger. The carrier is taken to be in its band, though many oxides trap holes by themselves. A host's atom between the sites, with an empty site beside it, has sometimes just swung aside by about 1 Å, with its bonds whole. A small v is a vacancy.", "notes_with_values_in_HSE06_unless_they_name_another_method": ["In this host HSE06 traps a hole with no defect, about 0.11 eV from its band's edge. So a defect binds one only by as much as its level is deeper than that.", "Some of these results are doubtful; see the notes after them."], "band_gap_eV": {"HSE06": 5.72, "DD-r²SCAN": 6.58, "HISS": 6.58, "r²SCAN": 4.59}, "level_above_valence_band_eV": {"HSE06": 2.01, "DD-r²SCAN": 2.48, "HISS": 2.52, "r²SCAN": 1.3}, "distance_between_the_minima_u½Å": {"HSE06": 4.43, "DD-r²SCAN": 4.46, "HISS": 4.51, "r²SCAN": 4.3}, "longest_move_of_an_atom_Å": {"HSE06": 0.37, "DD-r²SCAN": 0.36, "HISS": 0.35, "r²SCAN": 0.36}, "part_of_each_relaxation_energy_from_ions_beyond_the_cell_eV": 0.28, "states": [{"charge": -1, "net_spin_μB": 1, "structure_in_HSE06": "One O lies between the sites, with 5 O at 2.04 to 2.62 Å and 3 Hf at 2.12 to 2.31 Å. One Ti lies on a 7-fold site of Hf, with 7 O at 1.86 to 2.41 Å. Those two atoms are 6.44 Å apart.", "relaxation_is_a_rough_one_from_an_extended_curve_in": "r²SCAN", "relaxation_energy_eV": {"HSE06": 1.53, "DD-r²SCAN": 1.62, "HISS": 1.73, "r²SCAN": 1.3}, "phonon_energy_meV": {"HSE06": 25, "DD-r²SCAN": 25, "HISS": 25, "r²SCAN": 23}, "Huang_Rhys_factor": {"HSE06": 54.0, "DD-r²SCAN": 57.0, "HISS": 60.0, "r²SCAN": 47.0}}, {"charge": -2, "net_spin_μB": 0, "structure_in_HSE06": "One O lies between the sites, with 3 Hf at 2.06 to 2.21 Å and 5 O at 2.36 to 2.60 Å. One O lies between the sites, with 4 Hf at 2.10 to 2.60 Å and 6 O at 2.36 to 2.65 Å. One Ti lies on a 7-fold site of Hf, with 7 O at 1.86 to 2.43 Å. A 3-fold site of O is empty, 1.39 Å from the O, 1.02 Å from the O and 4.85 Å from the Ti.", "relaxation_energy_eV": {"HSE06": 1.91, "DD-r²SCAN": 1.96, "HISS": 2.04, "r²SCAN": 1.72}, "phonon_energy_meV": {"HSE06": 27, "DD-r²SCAN": 27, "HISS": 27, "r²SCAN": 26}, "Huang_Rhys_factor": {"HSE06": 65.0, "DD-r²SCAN": 66.0, "HISS": 68.0, "r²SCAN": 59.0}}], "electron_capture": {"reaction": "Ti_Hf–O_i(-1) + e⁻ → Ti_Hf–O_i(-2)", "centre": "repulsive", "energy_released_eV": {"HSE06": 3.71, "DD-r²SCAN": 4.1, "HISS": 4.05, "r²SCAN": 3.29}, "barrier_rests_on_an_extended_curve_in": "HSE06", "Marcus's_barrier_eV": {"HSE06": 0.58, "DD-r²SCAN": 0.75, "HISS": 0.63, "r²SCAN": 0.52}, "emitted_light_eV": {"HSE06": 1.8, "DD-r²SCAN": 2.14, "HISS": 2.02, "r²SCAN": 1.57}, "its_width_at_0_K_eV": {"HSE06": 0.62, "DD-r²SCAN": 0.63, "HISS": 0.64, "r²SCAN": 0.59}, "absorbed_light_that_frees_the_carrier_eV": {"HSE06": 5.24, "DD-r²SCAN": 5.71, "HISS": 5.78}, "direct_multiphonon_cross_section_at_300_K_cm²": {"HSE06": 2.4e-22, "DD-r²SCAN": 3.9e-24, "HISS": 3.2e-23, "r²SCAN": 6.9e-22}, "its_range_among_the_hybrids_in_decades": 1.8, "in_HSE06": {"coupling_eV_per_u½Å": 0.0058, "coupling_taken_at": "Ti_Hf–O_i(-2)", "Sommerfeld_factor_at_300_K": 0.009, "coefficient_at_300_K_cm³_per_s": 2.2e-15, "cross_section_cm²": {"150 K": 1.3e-24, "450 K": 5.9e-21}, "its_activation_energy_near_300_K_eV": 0.21}}, "hole_capture": {"reaction": "Ti_Hf–O_i(-2) + h⁺ → Ti_Hf–O_i(-1)", "centre": "attractive", "energy_released_eV": {"HSE06": 2.01, "DD-r²SCAN": 2.48, "HISS": 2.52, "r²SCAN": 1.3}, "barrier_rests_on_an_extended_curve_in": "HSE06, DD-r²SCAN, HISS and r²SCAN", "barrier_on_the_curves_eV": {"HSE06": 0.06, "r²SCAN": 0.0}, "Marcus's_barrier_eV": {"HSE06": 0.01, "DD-r²SCAN": 0.07, "HISS": 0.05, "r²SCAN": 0.01}, "emitted_light_eV": {"HSE06": 0.48, "DD-r²SCAN": 0.87, "HISS": 0.79}, "its_width_at_0_K_eV": {"DD-r²SCAN": 0.51, "HISS": 0.54}, "absorbed_light_that_frees_the_carrier_eV": {"HSE06": 3.92, "DD-r²SCAN": 4.44, "HISS": 4.56, "r²SCAN": 3.02}, "doubts_on_the_cross_section": "A value over 1.4e-14 cm² passes what s-wave scattering allows at 300 K, so it only shows that the capture is very fast.", "direct_multiphonon_cross_section_at_300_K_cm²": {"HSE06": 2.3e-14, "DD-r²SCAN": 1.5e-15, "HISS": 3.8e-15, "r²SCAN": 9.4e-14}, "its_range_among_the_hybrids_in_decades": 1.2, "in_HSE06": {"coupling_eV_per_u½Å": 0.0067, "coupling_taken_at": "Ti_Hf–O_i(-1)", "Sommerfeld_factor_at_300_K": 30.0, "coefficient_at_300_K_cm³_per_s": 1.5e-07, "cross_section_cm²": {"150 K": 3e-14, "450 K": 2e-14}, "its_activation_energy_near_300_K_eV": -0.01}}, "agreement_between_methods": {"the_level_lies": {"in the gap's lower half": "HSE06, DD-r²SCAN, HISS and r²SCAN"}, "the_lower_barrier_on_the_curves_is": {"the hole's": "HSE06, DD-r²SCAN, HISS and r²SCAN"}, "the_electron's_capture_is": {"inverted": "HSE06, DD-r²SCAN, HISS and r²SCAN"}, "the_hole's_capture_is": {"inverted": "HSE06, DD-r²SCAN and HISS", "not inverted": "r²SCAN"}, "range_of_λ_among_the_hybrids_as_percent_of_its_mean": 9}, "atoms_in_HSE06": {"orbital_that_takes_the_carrier": "By Löwdin's projections at x = 0.5 and one k-point, which can make like atoms differ, it has 50% on O1 (mostly p) and 31% on O5 (mostly p), and 2% on the half of the atoms that is furthest from the defect.", "bonds_and_near_distances_that_change_most_Å_from_-1_to_-2": ["O9–Hf4 2.977 → 2.602", "O1–O5 2.04 → 2.39", "Hf3–O1 2.314 → 2.058", "Hf3–O13 2.285 → 2.505", "Hf1–O12 2.277 → 2.404", "Hf2–O1 2.192 → 2.095", "Hf1–O1 2.120 → 2.211"], "columns": "atom | place at x = 0, in Å from the defect's middle | move to x = 1, in Å | moments at x = 0 and 1, in μB | Bader charges likewise", "nearest_atoms": ["O1 | 0.06 -0.94 -3.08 | 0.10 -0.09 0.34 | 0.56 0.00 | -0.98 -1.34", "Ti1 | -0.06 0.94 3.08 | 0.00 -0.02 0.04 | 0.00 0.00 | 2.42 2.41", "O2 | -1.12 -0.41 3.80 | -0.03 0.01 0.06 | 0.00 0.00 | -1.27 -1.27", "O3 | -0.71 0.29 1.42 | -0.02 -0.10 0.10 | 0.00 0.00 | -1.27 -1.27", "O4 | -1.56 2.08 2.78 | 0.03 -0.01 -0.01 | 0.00 0.00 | -1.29 -1.29", "O5 | 0.31 0.64 -4.36 | 0.01 0.05 -0.04 | 0.35 0.00 | -1.14 -1.35", "O6 | 0.68 2.42 4.39 | 0.00 0.00 0.02 | 0.00 0.00 | -1.39 -1.39", "Hf1 | 1.29 -1.19 -4.79 | -0.08 0.06 0.11 | 0.00 0.00 | 2.77 2.76", "O7 | 1.59 -0.07 2.10 | 0.01 0.00 0.01 | 0.00 0.00 | -1.39 -1.39", "Hf2 | 0.85 0.93 -2.25 | -0.06 -0.02 -0.01 | 0.00 0.00 | 2.77 2.75", "O8 | 1.17 -0.05 4.66 | -0.01 0.00 0.01 | 0.00 0.00 | -1.39 -1.39", "Hf3 | -1.79 -1.47 -1.79 | 0.14 0.05 -0.05 | 0.01 0.00 | 2.78 2.75", "O9 | -0.50 -0.04 -1.00 | -0.10 0.22 0.14 | 0.01 0.00 | -1.34 -1.36", "O10 | 1.15 2.56 1.79 | 0.00 -0.01 0.00 | 0.00 0.00 | -1.39 -1.39", "O11 | -0.84 -3.17 -2.44 | -0.08 -0.10 0.02 | 0.04 0.00 | -1.34 -1.35", "Hf4 | -2.34 1.40 0.84 | 0.08 -0.07 -0.06 | 0.00 0.00 | 2.78 2.78", "O12 | 2.45 -2.71 -6.02 | -0.01 -0.01 0.02 | 0.00 0.00 | -1.41 -1.41", "O13 | -3.47 -2.67 -0.82 | -0.04 -0.04 0.04 | 0.00 0.00 | -1.41 -1.41"]}, "curves_in_HSE06": {"columns": "x | Q in u½Å | the cell's energy in eV above its own minimum, of Ti_Hf–O_i(-1) | of Ti_Hf–O_i(-2). Brackets mark a point that the curve leaves out, as one charge's electrons are changing their state there or before it, and a dash one that wasn't obtained.", "points": ["-1.26 | -5.56 | 2.612 | –", "-0.94 | -4.17 | 1.417 | (5.619)", "-0.63 | -2.81 | 0.616 | (4.256)", "-0.32 | -1.42 | 0.151 | 2.836", "0.00 | 0.00 | 0.000 | 1.623", "0.25 | 1.11 | 0.086 | 0.913", "0.50 | 2.21 | 0.334 | 0.407", "0.75 | 3.32 | 0.731 | 0.102", "1.00 | 4.43 | 1.247 | 0.000", "1.29 | 5.72 | (1.765) | 0.143", "1.60 | 7.08 | – | 0.606", "1.91 | 8.43 | – | 1.408", "2.22 | 9.83 | – | 2.610"]}, "host_crystal": {"primitive_cell_Å": ["5.1136 0.0000 -0.0068", "0.0000 5.1816 0.0000", "-0.8647 0.0000 5.2237"], "supercell_matrix": [[-1, 2, -1], [1, 2, 1], [2, -1, -1]], "nearest_image_Å": 12.4, "means_over_directions_in_r²SCAN": {"optical_permittivity": 4.55, "static_permittivity": 17.6, "mean_longitudinal_optical_phonon_meV": 83}, "masses_of_one_band_and_valley_in_HSE06": {"electron": {"density_of_states": 1.6, "harmonic_mean": 1.3}, "hole": {"density_of_states": 3.1, "harmonic_mean": 2.7}}}, "notes_on_the_results": {"notes_with_values_in_HSE06_unless_they_name_another_method": ["This Ti_Hf–O_i(-1) lies 0.06 eV above the lowest that was found at that charge. The level between the two charges' lowest states is at 2.07 eV from the valence band's edge.", "In Ti_Hf–O_i(-1) the parts have moved apart."]}, "run_times": ["HSE06 relaxation and search for lower electronic states in our DFT code, 3 runs (145 atoms): 29 to 40 s each on one H100.", "HSE06 in our DFT code: both charges' relaxations, the points of both curves, and the searches for lower electronic states (145 atoms): 220 s on one H100.", "HSE06 relaxation of the perfect supercell, and band edges in the primitive cell, in our DFT code (144 atoms): 19 s on one H200.", "HSE06 electron–phonon couplings with the band edges in our DFT code (145 atoms): 159 s on one H100.", "DD-r²SCAN in our DFT code: both charges' relaxations, the points of both curves, and the searches for lower electronic states (145 atoms): 274 s on one H100.", "DD-r²SCAN relaxation of the perfect supercell, and band edges in the primitive cell, in our DFT code (144 atoms): 17 s on one H200.", "HISS in our DFT code: both charges' relaxations, the points of both curves, and the searches for lower electronic states (145 atoms): 406 s on one H100.", "HISS relaxation of the perfect supercell, and band edges in the primitive cell, in our DFT code (144 atoms): 49 s on one H200.", "r²SCAN in our DFT code: both charges' relaxations, the points of both curves, and the searches for lower electronic states (145 atoms): 1,327 s on 32 vCPUs (AMD EPYC 9755).", "r²SCAN relaxation of the perfect supercell, and band edges in the primitive cell, in our DFT code (144 atoms): 20 s on 32 vCPUs (AMD EPYC)."]}